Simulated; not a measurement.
{"formula": "Mg2Ga5", "space_group": "I4/mmm", "property": "Seebeck coefficient against doping and temperature", "of": {"carriers": "electrons"}, "method": {"name": "Boltzmann equation at a constant relaxation time, on r²SCAN's bands with spin–orbit coupling", "program": "The DFT code and BoltzTraP2 26.3.1", "known_error": "In our tests on six undoped semimetals at 300 K, it had the wrong sign in four, and missed the measured coefficients by 9 to 177 μV/K. In later tests with the DFT code on ScAs and WSi₂, whose bands overlap by over 1 eV, it had the right signs, and missed their small coefficients by up to 7 μV/K. Our only test on a doped crystal whose bands overlap by over 0.1 eV in r²SCAN was Cu₃SbSe₄, which is really a semiconductor, and there it missed measured coefficients by up to 340 μV/K."}, "notes": ["Each mass is that of one parabolic band with as many electrons and the same conductivity or Seebeck coefficient. Those are of the electrons alone, and count the undoped crystal's own among them.", "The values without an axis are for grains of all orientations side by side.", "While one sign of carrier conducts, the coefficient depends on how the relaxation time changes with energy, and not on its length. The second set of values has scattering in proportion to the density of states, which in doped crystals missed measurements by more, nearly always falling short, and sometimes had the wrong sign. Among undoped semimetals it had the measured sign in CoSi, NbP, NbAs, TaAs and ScAs, but on r²SCAN's bands not in Fe₂VAl.", "Doping only moves the Fermi level in the static crystal's bands, which is crude at 10²¹ per cm³. Phonon drag and polarons are left out, and whether the crystal can be so doped or so heated isn't calculated."], "caution": "Some of these results are doubtful; see the notes after them.", "values": {"seebeck_coefficient_microvolt_per_K": null}, "structure": {"cell": {"a": 8.568, "c": 7.067}, "sites": [["Mg", "8h", 0.2008, 0.2008, 0], ["Ga", "4e", 0, 0, 0.2055], ["Ga", "16n", 0, 0.2985, 0.3181]], "relaxed_in": "r²SCAN", "starting_structure": "a calculated one from the Materials Project"}, "ground_state": {"method": "r²SCAN", "program": "dft", "energy_above_hull_meV_per_atom": 0, "magnetic_order": "none"}, "notes_on_the_results": {"notes": ["The interpolation misses further points by about 20 meV, which is more than our check allows. So the figures are only a guide, and aren't counted as this crystal's values.", "The undoped crystal's own electrons and holes change the coefficient by 10 μV/K or more up to 10²¹ per cm³ at 300 K, up to 10²¹ at 600 K and up to 10²¹ at 900 K, and the second set's often at heavier doping and lower temperature too. Those values, of which some even have their sign reversed, hang on the overlap, and on giving electrons and holes the same relaxation time. r²SCAN can close a real gap.", "The bands have an overlap of 1.46 eV, against an overlap of 1.47 eV without spin–orbit coupling. A narrow gap or an overlap can change much with the method, and these results with it.", "Within 0.3 eV of their bottom, the conduction bands have minima at the zone-boundary point k = (1, 0, 0) (one valley), at the zone-boundary point k = (1, 0, 0) (one valley, 0.04 eV higher), at a point near k = (0.29, 0, 0.49) (8 valleys, 0.06 eV higher), at a point near k = (0.36, 0.06, 0.33) (16 valleys, 0.10 eV higher) and further off at other points. Here k is in the reciprocal axes of the conventional cell. Valleys with a barrier of under 15 meV between them count as one.", "BoltzTraP2 interpolated the bands from 648 k-points that symmetry leaves distinct, and misses further points in and around the overlap by about 20 meV.", "If the real crystal has a gap, even HSE06 may leave it too narrow or closed, since the structure was relaxed without one, which can move the bonds that set it.", "The undoped values hang on the overlap, and the coefficient above all on the assumption that electrons and holes have the same relaxation time.", "The highest power factor is sought among the dopings of 10¹⁷ to 10²¹ per cm³ that give the coefficient the carriers' own sign, and leave the Fermi level within 0.5 eV of the overlap. At 300 and 600 K it is still rising at one of those limits. At 900 K there is no such doping. At 300 and 600 K its coefficient is under 100 μV/K in size, so the carriers' own conduction of heat would leave a poor thermoelectric."]}, "run_times": {"this_property": ["r²SCAN+SOC single point with band energies, 6 runs (14 atoms, 192 k-points): from 28 s (bands at 23 k-points) to 78 s (bands at 134 k-points) on 16 vCPUs (AMD EPYC), summing to 5.4 min.", "BoltzTraP2, band interpolation and Boltzmann transport (14 atoms, 18 bands, 648 irreducible k-points): 13 s on 4 vCPUs (Intel Xeon).", "BoltzTraP2, band interpolation and search for valleys (14 atoms, 18 bands, 648 irreducible k-points): 10 s on 4 vCPUs (Intel Xeon).", "Together these used 87 vCPU-minutes."]}}